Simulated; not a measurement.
{"formula": "AuInSn", "space_group": "Pnma", "property": "plasma frequency and Fermi velocity", "method": {"name": "r²SCAN", "program": "The DFT code and BoltzTraP2 26.3.1", "known_error": "In our tests on 28 metals, its plasma frequencies missed the measured ones by 13% in the median and were mostly too high, most of all in the magnets Fe and FeSn, at 1.7 and 2.6 times the measured."}, "notes": ["BoltzTraP2 interpolated the bands from 2180 irreducible k-points. The sums over the Fermi surface are at 300 K, without spin–orbit coupling. The plasma frequency is Drude's, unscreened. All electrons are taken to have one mean free path λ, which isn't calculated. Correlations that make electrons heavier are left out.", "The remaining notes are on the crystal's structure and ground state.", "r²SCAN puts grey tin, the reference for Sn, about 0.1 eV per atom too far below white tin, the metal (against the real difference in Mehl et al., arXiv:2010.07168). So a metal's formation energy can be about 0.1 eV too high for each Sn atom, as our fit to measured intermetallics also finds, with a wide scatter. That changes its energy above the hull only where elemental Sn is a competing phase."], "values": {"plasma_frequency_eV": 5.94, "rms_fermi_velocity_1e5_m_per_s": 10.1, "resistivity_times_mean_free_path_1e-16_ohm_m2": 14.8, "lowest_plasma_frequency_eV": 5.7, "highest_plasma_frequency_eV": 6.08, "resistivity_times_mean_free_path_along_best_axis_1e-16_ohm_m2": 14.2, "resistivity_times_mean_free_path_along_worst_axis_1e-16_ohm_m2": 16.3}, "structure": {"cell": {"a": 9.474, "b": 4.672, "c": 6.607}, "sites": [["Au", "4c", 0.1231, 0.25, 0.2434], ["In", "4c", 0.3795, 0.25, 0.9977], ["Sn", "4c", 0.3688, 0.25, 0.4933]], "relaxed_in": "r²SCAN", "starting_structure": "a calculated one from the Alexandria database"}, "ground_state": {"method": "r²SCAN", "program": "dft", "energy_above_hull_meV_per_atom": 17, "magnetic_order": "none"}, "notes_on_the_results": {"notes": ["The plasma frequency is 6.08 eV along a, 6.03 along c and 5.70 along b, with a root mean square of 5.94. On their own k-mesh, these sums have 0.32 states per eV and atom at the Fermi level.", "The resistivity times λ is 14.2 × 10⁻¹⁶ Ω m² along a, 14.2 along c and 16.3 along b, with a harmonic mean of 14.8."]}, "run_times": {"this_property": ["r²SCAN single point with band energies, 10 runs (12 atoms, 144 k-points): from 8 s (bands at 132 k-points) to 64 s (bands at 830 k-points) on 16 vCPUs, summing to 5.0 min.", "BoltzTraP2, band interpolation and Boltzmann transport, 5 runs (12 atoms, 8 bands): from 8 s (60 irreducible k-points) to 32 s (2,180 irreducible k-points) on 4 vCPUs (AMD EPYC), summing to 78 s.", "Together these used 85 vCPU-minutes."]}}